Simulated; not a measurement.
{"formula": "Y3CuIn3Ge2", "space_group": "P-62m", "property": "electric field gradients and quadrupole couplings", "method": {"name": "r²SCAN", "program": "dft", "known_error": "In our tests on 74 crystals, 83 quadrupole couplings of various elements lay typically 10% from the measured ones, and within 25% four times in five, though small ones can be far off."}, "notes": ["The gradients are for atoms at rest. Vzz is the tensor's principal value of largest size. A coupling is the size of eQVzz/h, for the isotope's tabulated quadrupole moment Q (Stone, IAEA, INDC(NDS)-0833, 2021).", "Spin–orbit coupling is left out, which can move the gradients at and beside In. In our tests it moved some heavy elements' by next to nothing, and Bi's in Bi₂Se₃ by over half."], "caution": "Some of these results are doubtful; see the notes after them.", "values": {"sites": {"Y": {"Vzz_1e21_V_per_m2": 1.99, "asymmetry": 0.1}, "Cu": {"Vzz_1e21_V_per_m2": -2.09, "asymmetry": 0.0, "Vzz_axis": "along c", "isotope": "63Cu", "quadrupole_coupling_size_MHz": 11.1, "highest_NQR_line_MHz": 5.56}, "In": {"Vzz_1e21_V_per_m2": -7.42, "asymmetry": 0.44, "isotope": "115In", "quadrupole_coupling_size_MHz": 139, "highest_NQR_line_MHz": 22.7}, "Ge": {"Vzz_1e21_V_per_m2": -10.4, "asymmetry": 0.0, "isotope": "73Ge", "quadrupole_coupling_size_MHz": 49.3, "highest_NQR_line_MHz": 8.22}}}, "structure": {"cell": {"a": 7.367, "c": 4.212}, "sites": [["Y", "3f", 0.4016, 0, 0], ["Cu", "1a", 0, 0, 0], ["In", "3g", 0.7584, 0, 0.5], ["Ge", "2d", "1/3", "2/3", 0.5]], "relaxed_in": "r²SCAN", "starting_structure": "a calculated one from the Alexandria database"}, "ground_state": {"method": "r²SCAN", "program": "dft", "energy_above_hull_meV_per_atom": 47, "magnetic_order": "none"}, "notes_on_the_results": {"notes": ["By Löwdin's projections, Cu's d orbitals hold 9.72 electrons, and dxy + dx²−y² − (dxz + dyz)/2 − dz² is −0.01, with z along the axis of Vzz. These counts move charge from anions to cations, so they compare only between sites with like neighbours, and to about 0.03 electron. A positive imbalance makes Vzz more positive, but uneven p orbitals, which aren't counted, often outweigh it.", "At Y, In and Ge, a coarser mesh of k-points may change the gradient by up to a quarter, or by 0.04 × 10²¹ V/m² where it is small."]}, "run_times": {"this_property": ["r²SCAN single point with electric field gradients (9 atoms, 2,299 k-points): 21 s on 16 vCPUs (AMD EPYC).", "r²SCAN single point with electric field gradients (9 atoms, 1,215 k-points): 48 s on 4 vCPUs (AMD EPYC).", "r²SCAN single point (9 atoms, 588 k-points): 36 s on 4 vCPUs (AMD EPYC).", "Together these used 11 vCPU-minutes."]}}